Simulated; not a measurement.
{"formula": "La3Cu9Ga2", "space_group": "Immm", "property": "Bader charges", "method": {"name": "r²SCAN, with Bader's analysis of the density", "program": "our DFT code", "known_error": "In our tests on over 100 crystals, our DFT code's and VASP's mean charges of an element differed by 0.01 e in the median, and by about 0.3 e at most, in perchlorates, where our DFT code's match a calculation with all the electrons."}, "notes": ["Sites are numbered by element in the order of the structure's list, and are given only where an element's atoms differ by 0.05 e or more.", "A Bader charge is not an oxidation state: in a salt it's usually smaller, and in an alloy it also counts how the atoms share the space.", "Our own script averages the atoms' charges, and gives any maximum of the density on a bond between two like atoms of a non-metal or metalloid to those atoms.", "Electrons between the atoms, as in an electride, count as an atom's unless the density has a maximum there."], "values": {"mean_charges_e": {"La": 1.44, "Cu": -0.46, "Ga": -0.09}, "charges_of_unlike_sites_e": {"La1": 1.48, "La2": 1.41, "Cu1": -0.32, "Cu2": -0.42, "Cu3": -0.53}, "mean_basin_volumes_Å3": {"La": 21.1, "Cu": 16.2, "Ga": 16.7}}, "structure": {"cell": {"a": 4.246, "b": 8.749, "c": 13.074}, "sites": [["La", "2a", 0, 0, 0], ["La", "4i", 0, 0, 0.2915], ["Cu", "2d", 0.5, 0, 0.5], ["Cu", "8l", 0, 0.2874, 0.1258], ["Cu", "8l", 0, 0.3515, 0.3385], ["Ga", "4h", 0, 0.1886, 0.5]], "relaxed_in": "r²SCAN", "starting_structure": "a calculated one from the Alexandria database"}, "ground_state": {"method": "r²SCAN", "program": "our DFT code", "energy_above_hull_meV_per_atom": 70, "magnetic_order": "none"}, "run_times": {"this_property": ["Our DFT code, r²SCAN single point with Bader charges (14 atoms, 400 k-points): 44 s on 16 vCPUs (Intel Xeon)."]}}